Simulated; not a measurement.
{"formula": "Rb3LaDy2Te6", "space_group": "C2/m", "property": "band gap", "method": {"name": "HSE06, without phonons or spin–orbit coupling", "program": "our DFT code", "known_error": "In our tests on six semiconductors with 4f electrons in the core, HSE06's gap was narrower than the measured one, mostly an edge of absorption, by 0.35 eV on average and by up to 0.6."}, "notes": ["Spin–orbit coupling, which is left out, may narrow this gap.", "In our tests on 257 tellurides, it took 0.2 eV off the gap in the median, and up to 0.6.", "HSE06's band edges were sought on its k-mesh, at points where the ground state's bands lie at or near their edges, and where its own levels pointed to a narrower gap. So a place that symmetry doesn't fix is usually taken from those bands, and is only rough.", "Real 4f levels can lie within the gap, and absorb light below it.", "The gap with spin–orbit coupling isn't calculated, since our PAW files with 4f electrons in the core are only scalar-relativistic.", "Coordinates of k are in the reciprocal axes of the conventional cell.", "The remaining notes are on the crystal's structure and ground state.", "Dy is calculated as trivalent, with its 4f electrons held in the core, so their moment and levels are left out. Its PAW file is pslibrary's, regenerated with an added f projector that was set by agreement with VASP."], "structure": {"cell": {"a": 7.889, "b": 13.666, "c": 8.833, "beta": 107.35}, "sites": [["Rb", "2a", 0, 0, 0], ["Rb", "4g", 0, 0.337, 0], ["La", "2d", 0, 0.5, 0.5], ["Dy", "4h", 0, 0.1672, 0.5], ["Te", "4i", 0.2225, 0, 0.7031], ["Te", "8j", 0.2409, 0.3275, 0.7047]], "relaxed_in": "r²SCAN+rVV10", "starting_structure": "a calculated one from the Alexandria database"}, "values": {"band_gap_eV": 2.05, "gap_type": "indirect", "valence_top_at": "Γ", "conduction_bottom_at": "zone-boundary point k = (0, 1, 0)", "least_direct_gap_eV": 2.6, "least_direct_gap_at": "near k = (0, 0.84, 0)", "band_gap_with_spin_orbit_eV": null}, "ground_state": {"method": "r²SCAN+rVV10", "program": "our DFT code", "energy_above_hull_meV_per_atom": 4, "band_gap_eV": 1.71, "magnetic_order_without_4f_moments": "none"}, "run_times": {"this_property": ["Our DFT code, HSE06 single point with band energies (12 atoms, 3×3×3 k-mesh, bands at 8 k-points): 3.1 min on 16 vCPUs (AMD EPYC)."]}}